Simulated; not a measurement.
{"formula": "RbPbVO5", "space_group": "C2/c", "property": "relaxed structure and formation energy", "method": {"name": "r²SCAN", "program": "dft", "known_error": "On oxides and halides in our tests, it missed measured formation enthalpies by 0.07 eV per atom and volumes by 1% on average. Its competing phases and elements may have used any of our builds. Put on one zero, their energies agreed within 0.13 meV per atom in nine of ten, but about one magnetic run in fifty ended in another state."}, "notes": ["A learned potential took the relaxation's first steps, and DFT finished it. No distortion of lower symmetry was looked for, except any that an order of spins or orbitals brings, so the crystal may be unstable against one.", "The values with spin–orbit coupling rest on a further run, with no atom moved. All the others leave it out. In our tests on four compounds of Pb, formation energies lay 0.12 eV per atom below measured enthalpies on average without the coupling, and 0.03 below with it.", "The hull is built from a list of measured and predicted phases of these elements, in the same method. Most of those were relaxed by a learned potential and then loosely by DFT, which in a few left the potential's cell as it was.", "In our tests the cohesive energies of 22 transition metals missed by 0.4 eV per atom on average, and a compound carries its elements' errors in proportion.", "Without spin–orbit coupling, which lowers free atoms of Tl, Pb, Bi and Po, the cohesive energy is too high.", "A label such as O1 counts that element's sites, in the structure's order.", "The formation energy is relative to bcc Rb, fcc Pb, bcc V and O₂ molecules.", "Our list of phases has no other structure of this formula, so none was compared.", "The gap in r²SCAN is typically 20 to 30% too narrow, by our tests."], "values": {"formation_energy_eV_per_atom": -1.909, "energy_above_hull_meV_per_atom": 41, "cohesive_energy_eV_per_atom": 4.71, "band_gap_eV": 1.59, "gap_is_direct": false, "least_direct_gap_eV": 1.63, "density_g_per_cm3": 5.54, "volume_Å3_per_atom": 15.86, "magnetic_order": "none", "formation_energy_with_spin_orbit_eV_per_atom": -1.877, "band_gap_with_spin_orbit_eV": 1.61, "least_direct_gap_with_spin_orbit_eV": 1.65, "dimensions_of_bonding": 3, "is_polar": false, "nearest_neighbours_Å": {"V–O": 1.71, "Pb–O": 2.05, "Rb–O": 2.66}, "neighbours": {"Rb": "9 O (7 at 2.66 to 2.95 and 2 at 3.50 Å) and 1 V at 3.49 Å [2 more O at 3.92 Å]", "Pb": "6 O (2 at 2.05, 2 at 2.24 and 2 at 2.30 Å) [PbO₆ octahedron, uneven bonds, angles 82 to 98°]", "V": "4 O (2 at 1.71 and 2 at 1.72 Å) [VO₄ tetrahedron]", "O1": "2 Pb at 2.05 Å (136° apart) and 1 Rb at 2.66 Å", "O2": "1 V at 1.72 Å, 1 Pb at 2.24 Å (V–O–Pb 131°) and 2 Rb at 2.80 and 2.95 Å", "O3": "1 V at 1.71 Å, 1 Pb at 2.30 Å (V–O–Pb 150°) and 2 Rb at 2.83 and 3.50 Å"}, "shortest_distances_of_other_pairs_Å": {"Pb–V": 3.61, "Rb–Pb": 3.71, "Pb–Pb": 3.79}, "lowest_mixture_of_other_formulas": [{"formula": "RbVO3", "space_group": "Pbcm", "share_of_atoms": 0.625, "formation_energy_eV_per_atom": -2.543, "structure_is_from": "the Materials Project"}, {"formula": "PbO2", "space_group": "P4_2/mnm", "share_of_atoms": 0.375, "formation_energy_eV_per_atom": -0.964, "structure_is_from": "the Materials Project"}], "energy_above_that_mixture_meV_per_atom": 41}, "structure": {"cell": {"a": 7.368, "b": 10.002, "c": 7.58, "beta": 114.72}, "sites": [["Rb", "4e", 0, 0.3434, 0.25], ["Pb", "4a", 0, 0, 0], ["V", "4e", 0, 0.6926, 0.25], ["O", "4e", 0, 0.0772, 0.25], ["O", "8f", 0.0901, 0.2056, 0.6217], ["O", "8f", 0.1857, 0.4098, 0.9031]], "relaxed_in": "r²SCAN", "before_relaxation": {"source": "a calculated one from the Alexandria database", "space_group": "C2/c", "cell": {"a": 7.516, "b": 10.147, "c": 7.719, "beta": 114.77}, "sites": [["Rb", "4e", 0, 0.3427, 0.25], ["Pb", "4a", 0, 0, 0], ["V", "4e", 0, 0.692, 0.25], ["O", "4e", 0, 0.078, 0.25], ["O", "8f", 0.0896, 0.2056, 0.6209], ["O", "8f", 0.1859, 0.4112, 0.902]]}}, "notes_on_the_results": {"notes": ["Through its 6 O, Pb shares corners with 2 Pb (Pb–O–Pb 136°) and 4 V. Through its 4 O, V shares corners with 4 Pb. That count leaves out Rb.", "No moments survive from a start with parallel spins.", "The band gap is indirect, from the zone-boundary point k = (0.5, 0.5, 0) to the zone-boundary point k = (0, 1, 0). The least direct gap lies at the zone-boundary point k = (0, 1, 0). Here k is in the reciprocal axes of the conventional cell."]}, "run_times": {"relaxation_and_ground_state": ["The learned potential PET-OMat, first guess at the structure, which DFT may not use (16 atoms): 7 s on 4 vCPUs (AMD EPYC).", "r²SCAN single point, 2 runs (16 atoms): 13 s (30 k-points) and 19 s (36 k-points, spin-polarised) on 4 vCPUs (Intel Xeon).", "r²SCAN single point (16 atoms, 180 k-points): 12 s on 16 vCPUs (Intel Xeon).", "r²SCAN relaxation (16 atoms, 36 k-points, 7 steps): 5 s on 16 vCPUs (AMD EPYC).", "r²SCAN single point with band energies (16 atoms, 36 k-points, bands at 83 k-points): 4 s on 16 vCPUs (AMD EPYC).", "r²SCAN single point with band energies (16 atoms, 36 k-points, bands at 36 k-points): 19 s on 4 vCPUs (Intel Xeon).", "r²SCAN+SOC single point with band energies (16 atoms, 30 k-points, bands at 11 k-points): 13 s on 16 vCPUs (Intel Xeon).", "Together these used 13 vCPU-minutes."]}}